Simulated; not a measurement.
{"formula": "KCd4SbP2", "space_group": "R-3m", "property": "electric field gradients and quadrupole couplings", "method": {"name": "r²SCAN+rVV10", "program": "dft", "known_error": "In our tests on 74 crystals, 83 quadrupole couplings of various elements lay typically 10% from the measured ones, and within 25% four times in five, though small ones can be far off."}, "notes": ["The gradients are for atoms at rest. Vzz is the tensor's principal value of largest size. A coupling is the size of eQVzz/h, for the isotope's tabulated quadrupole moment Q (Stone, IAEA, INDC(NDS)-0833, 2021). A site's number counts its element's sites in the structure's order.", "Spin–orbit coupling is left out, which can move the gradients at and beside Sb. In our tests it moved some heavy elements' by next to nothing, and Bi's in Bi₂Se₃ by over half.", "The remaining notes are on the crystal's structure and ground state.", "With spin–orbit coupling a gap in r²SCAN+rVV10 is usually too narrow, so it needn't be nearer the real one than the gap without."], "caution": "The crystal's structure or ground state is in some doubt; see the notes after the results.", "structure": {"cell": {"a": 4.449, "c": 36.522}, "sites": [["K", "3a", 0, 0, 0], ["Cd", "6c", 0, 0, 0.2036], ["Cd", "6c", 0, 0, 0.4045], ["Sb", "3b", 0, 0, 0.5], ["P", "6c", 0, 0, 0.2741]], "relaxed_in": "r²SCAN+rVV10", "starting_structure": "a calculated one, made by putting other elements into a structure from the Materials Project or the Crystallography Open Database and relaxing it with the learned potential PET-OMat"}, "values": {"sites": {"K": {"Vzz_1e21_V_per_m2": -0.7, "asymmetry": 0.0, "isotope": "39K", "quadrupole_coupling_size_MHz": 1.03, "highest_NQR_line_MHz": 0.514}, "Cd1": {"Vzz_1e21_V_per_m2": -9.05, "asymmetry": 0.0}, "Cd2": {"Vzz_1e21_V_per_m2": 18.9, "asymmetry": 0.0}, "Sb": {"Vzz_1e21_V_per_m2": 4.8, "asymmetry": 0.0, "Vzz_axis": "along c", "isotope": "121Sb", "quadrupole_coupling_size_MHz": 63.0, "highest_NQR_line_MHz": 18.9}, "P": {"Vzz_1e21_V_per_m2": -0.45, "asymmetry": 0.0}}}, "ground_state": {"method": "r²SCAN+rVV10", "program": "dft", "energy_above_hull_meV_per_atom": 4, "magnetic_order": "none"}, "notes_on_the_results": {"notes": ["By Löwdin's projections, Sb's p orbital along the axis of Vzz holds 1.58 electrons, and the two across it 1.57 each on average. These counts move charge from anions to cations, so they compare only between sites with like neighbours, and to about 0.03 electron. In our tests an imbalance of under 0.2 electron followed the gradient poorly.", "The remaining notes are on the crystal's structure and ground state.", "In r²SCAN+rVV10, a gap as narrow as this crystal's is often half the real one, or less."]}, "run_times": {"this_property": ["r²SCAN+rVV10 single point with electric field gradients (8 atoms, 196 k-points): 18 s on 4 vCPUs (Intel Xeon).", "r²SCAN+rVV10 single point (8 atoms, 196 k-points): 20 s on 4 vCPUs (Intel Xeon).", "Together these used 2.5 vCPU-minutes."]}}